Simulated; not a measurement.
{"formula": "PdTa4S8", "space_group": "P6_3/mmc", "property": "electric field gradients and quadrupole couplings", "method": {"name": "r²SCAN", "program": "dft", "known_error": "In our tests on 74 crystals, none a known magnet or with a U, 83 quadrupole couplings lay typically 10% from the measured ones, but small ones can be far off, and in four salts with nearly degenerate d orbitals Fe's Mössbauer splittings were mostly 1.6 to 3 times too large."}, "notes": ["The gradients are for atoms at rest. Vzz is the tensor's principal value of largest size. A coupling is the size of eQVzz/h, for the isotope's tabulated quadrupole moment Q (Stone, IAEA, INDC(NDS)-0833, 2021). A site's number counts its element's sites in the structure's order.", "Spin–orbit coupling is left out, which can move the gradients at and beside Ta. In our tests it moved some heavy elements' by next to nothing, and Bi's in Bi₂Se₃ by over half.", "The gradients are those of the magnetic state, whose order, uneven filling of the orbitals or slight distortion can give a site a gradient or an asymmetry that the structure's symmetry forbids. Where it makes a site's atoms differ, the largest is given. An NQR line leaves out the hyperfine field of that order, which would split it.", "The remaining notes are on the crystal's structure and ground state.", "r²SCAN can give a metal moments that are too large, or that the real one lacks, and can choose the wrong order."], "caution": "Some of these results are doubtful; see the notes after them.", "values": {"sites": {"Pd": {"Vzz_1e21_V_per_m2": null}, "Ta1": {"Vzz_1e21_V_per_m2": -2.09, "asymmetry": 0.06, "isotope": "181Ta", "quadrupole_coupling_size_MHz": 160, "highest_NQR_line_MHz": 34.4}, "Ta2": {"Vzz_1e21_V_per_m2": -10.6, "asymmetry": 0.39, "isotope": "181Ta", "quadrupole_coupling_size_MHz": 812, "highest_NQR_line_MHz": 171}, "S1": {"Vzz_1e21_V_per_m2": -1.83, "asymmetry": 0.0, "Vzz_axis": "along c", "isotope": "33S", "quadrupole_coupling_size_MHz": 3.08, "highest_NQR_line_MHz": 1.54}, "S2": {"Vzz_1e21_V_per_m2": 4.87, "asymmetry": 0.51, "Vzz_axis": "towards a neighbouring Pd", "isotope": "33S", "quadrupole_coupling_size_MHz": 8.18, "highest_NQR_line_MHz": 4.26}}}, "structure": {"cell": {"a": 6.688, "c": 12.432}, "sites": [["Pd", "2a", 0, 0, 0], ["Ta", "2b", 0, 0, 0.25], ["Ta", "6h", 0.4925, 0.985, 0.25], ["S", "4f", "1/3", "2/3", 0.1199], ["S", "12k", 0.1692, 0.3384, 0.6275]], "relaxed_in": "r²SCAN", "starting_structure": "a guess, made by putting other elements into another crystal's structure, and relaxing or resizing it with learned potentials"}, "ground_state": {"method": "r²SCAN", "program": "dft", "energy_above_hull_meV_per_atom": 0, "magnetic_order": "ferromagnetic"}, "notes_on_the_results": {"notes": ["In 10²¹ V/m², Vzz comes out as +2.2 (asymmetry 0.05) at Pd. That isn't given as a value, since it's what is left of large parts that cancel, on which our codes have disagreed.", "By Löwdin's projections, S1's p orbital along the axis of Vzz holds 1.53 electrons, and the two across it 1.46 each on average; S2's p orbital along the axis of Vzz holds 1.45 electrons, and the two across it 1.52 each on average. These counts move charge from anions to cations, so they compare only between sites with like neighbours, and to about 0.03 electron. In our tests an imbalance of under 0.2 electron followed the gradient poorly.", "At Ta1 and Ta2, a coarser mesh of k-points may change the gradient by up to a quarter, or by 0.04 × 10²¹ V/m² where it is small."]}, "run_times": {"this_property": ["r²SCAN single point with electric field gradients, 2 runs (26 atoms, spin-polarised): 48 s (108 k-points) and 86 s (240 k-points) on 16 vCPUs (AMD EPYC).", "r²SCAN single point (26 atoms, 180 k-points, spin-polarised): 90 s on 16 vCPUs (AMD EPYC).", "Together these used 60 vCPU-minutes."]}}